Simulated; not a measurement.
{"formula": "Fe2(HPO3)F2", "space_group": "Pnma", "property": "dielectric response", "method": {"name": "r²SCAN+U (U = 2.5 eV on Fe) finite displacements for the vibrations and the Born charges, by forces and Berry phases, and HSE06 perturbation theory for the electronic permittivity, at 0 K, in its magnetic order", "program": "dft", "known_error": "In our tests of this method on magnetic insulators in which HSE06 gave a value, most of them with a U, the electronic permittivity was typically 5% from the measured one (12 crystals, whose mean errors reached 10%), and the static one typically 7% (15, many measured at room temperature, whose mean errors reached 21%), but no tested crystal was molecular or hydrogen-bonded."}, "notes": ["Perturbation theory here doesn't take r²SCAN with spin, so the electronic permittivity is HSE06's, on the same structure.", "Harmonic stretches of bonds to H lie several per cent above the real ones.", "Any group that turns in the real crystal, and would add to the static permittivity, is held here in one orientation.", "The indices and the reflectance, at normal incidence, hold well below the gap and above the vibrations, and the polarisability is by Clausius and Mossotti's relation. A single permittivity is a mean over directions, and the single index and the reflectance follow from the mean electronic permittivity. The principal indices are listed lowest first, and the birefringence is their spread.", "Tensors have x along a and y in the plane of a and b, and a Born tensor is that of the atom at its site's listed position, with a row for each direction of the field. An element's sites are numbered in the structure's order.", "The listed frequencies are harmonic, at Γ and transverse, with each degenerate set given once. Stability away from Γ wasn't calculated.", "The remaining notes are on the crystal's structure and ground state.", "In our tests on oxides, the gap in r²SCAN with a U missed measured ones by 0.5 eV on average, and was about as often too wide as too narrow.", "r²SCAN+U can choose the wrong magnetic order, or give one to a crystal that really has none."], "values": {"static_permittivity": 6.92, "electronic_permittivity": 2.77, "ionic_permittivity": 4.15, "refractive_index": 1.66, "principal_refractive_indices": [1.637, 1.653, 1.703], "birefringence": 0.066, "reflectance_below_the_gap": 0.062, "electronic_polarisability_Å3_per_formula_unit": 9.0, "static_permittivity_tensor": [[6.8, 0, 0], [0, 7.8, 0], [0, 0, 6.15]], "electronic_permittivity_tensor": [[2.73, 0, 0], [0, 2.9, 0], [0, 0, 2.68]], "born_charges_e": [{"site": "Fe", "mean": 2.39, "tensor": [[2.44, 0.19, -0.01], [0.04, 2.4, 0.08], [-0.13, 0.16, 2.32]]}, {"site": "H", "mean": -0.18, "tensor": [[-0.15, 0, -0.02], [0, -0.19, 0], [-0.02, 0, -0.19]]}, {"site": "P", "mean": 2.96, "tensor": [[3.09, 0, 0.56], [0, 3.58, 0], [0.62, 0, 2.2]]}, {"site": "O1", "mean": -1.68, "tensor": [[-1.66, 0, -0.76], [0, -1.81, 0], [-0.63, 0, -1.57]]}, {"site": "O2", "mean": -1.69, "tensor": [[-1.52, -0.48, -0.21], [-0.58, -2.29, -0.14], [-0.06, 0.02, -1.26]]}, {"site": "F", "mean": -1.25, "tensor": [[-1.55, 0.02, -0.07], [-0.07, -0.9, -0.26], [-0.06, -0.21, -1.28]]}], "infrared_active_frequencies_cm-1": [87, 104, 122, 129, 136, 154, 167, 178, 187, 203, 210, 231, 244, 266, 272, 284, 307, 307, 310, 348, 359, 362, 375, 381, 467, 473, 524, 590, 596, 965, 966, 1005, 1009, 1020, 1029, 1046, 1057, 2565, 2566], "permittivity_that_each_adds": [0.01, 0.07, 0.07, 0.0, 0.01, 0.02, 0.23, 0.33, 0.52, 0.19, 0.08, 0.38, 0.05, 0.02, 0.41, 0.11, 0.03, 0.48, 0.02, 0.3, 0.05, 0.22, 0.05, 0.0, 0.01, 0.02, 0.04, 0.04, 0.07, 0.04, 0.0, 0.0, 0.01, 0.03, 0.1, 0.01, 0.13, 0.0, 0.0], "other_optical_frequencies_cm-1": [79, 115, 118, 124, 129, 134, 134, 137, 149, 150, 154, 157, 163, 172, 174, 178, 181, 188, 194, 199, 216, 223, 241, 248, 252, 254, 256, 259, 259, 267, 276, 296, 299, 302, 303, 307, 312, 316, 334, 338, 406, 411, 415, 415, 427, 461, 470, 517, 523, 538, 580, 591, 968, 969, 1005, 1010, 1025, 1026, 1029, 1039, 1054, 1078, 1100, 1145, 2566, 2566], "highest_polar_longitudinal_frequency_cm-1": 2567}, "structure": {"cell": {"a": 7.347, "b": 10.058, "c": 5.496}, "sites": [["Fe", "8d", 0.0979, 0.0617, 0.2476], ["H", "4c", 0.2579, 0.25, 0.8149], ["P", "4c", 0.3366, 0.25, 0.5847], ["O", "4c", 0.1821, 0.25, 0.3935], ["O", "8d", 0.0469, 0.6243, 0.0641], ["F", "8d", 0.1524, 0.5465, 0.5817]], "relaxed_in": "r²SCAN+U (U = 2.5 eV on Fe)", "starting_structure": "a calculated one from the Materials Project"}, "ground_state": {"method": "r²SCAN+U", "program": "dft", "energy_above_hull_meV_per_atom": 0, "magnetic_order": "antiferromagnetic"}, "notes_on_the_results": {"notes": ["Of the 4.15 that the ions add to the mean permittivity, 0.52 comes from the vibration at 187 cm⁻¹ (kinetic energy 76% F and 15% Fe), 0.48 from that at 307 cm⁻¹ (67% F and 26% Fe) and 0.41 from that at 272 cm⁻¹ (41% O, 29% Fe and 22% P). The lowest vibration that adds 0.1 or more is at 167 cm⁻¹ (42% F, 26% O, 17% Fe and 14% P), and adds 0.23. The polar vibrations' mean frequency, weighted by what each adds and taken over inverse squares, is 236 cm⁻¹. That leaves out those under 122 cm⁻¹, which together add only 0.08.", "The lowest optical vibration's kinetic energy is 65% Fe, 17% F and 12% O, and the highest one's 97% H.", "The structure's symmetry forbids piezoelectricity.", "For comparison, the crystal was relaxed again and calculated wholly in PBEsol, with a U of 3.5 eV on Fe. Its volume there is 0.4% smaller. Its gap on the k-mesh is then 3.19 eV. That gives a mean electronic permittivity of 3.10 and a static one of 7.55, with the lowest vibration at 74 cm⁻¹. That relaxation, and any run in PBEsol with phonons or Berry phases, count in this record's times, but not in its values."]}, "run_times": {"this_property": ["r²SCAN+U finite-difference Γ-point phonons with their ground state (36 atoms, 24 k-points, spin-polarised): 24 min on 16 vCPUs (AMD EPYC).", "r²SCAN+U single point with Berry-phase polarisation, 31 runs (36 atoms, 45 k-points, spin-polarised): 12 s to 1.8 min each on 16 vCPUs, summing to 30 min.", "HSE06 single point (36 atoms, 8 k-points, spin-polarised): 11 min on 16 vCPUs (Intel Xeon).", "HSE06 DFPT permittivity and Born charges with their ground state (36 atoms, 8 k-points, further k-points of its own for the field's response, spin-polarised): 20 min on 32 vCPUs (Intel Xeon).", "PBEsol+U single point, 2 runs (36 atoms, 24 k-points, spin-polarised): 64 to 79 s each on 4 vCPUs (Intel Xeon).", "PBEsol+U single point (36 atoms, 96 k-points, spin-polarised): 28 s on 16 vCPUs (AMD EPYC).", "PBEsol+U search for the lowest filling of the orbitals (36 atoms, 8 k-points, spin-polarised, light settings): 2.1 min on 4 vCPUs (Intel Xeon).", "PBEsol+U relaxation (36 atoms, 24 k-points, spin-polarised, 5 steps): 12 s on 16 vCPUs (AMD EPYC).", "PBEsol+U single point with band energies, 3 runs (36 atoms, 96 k-points, spin-polarised): from 16 s (bands at 10 k-points) to 29 s (bands at 75 k-points) on 16 vCPUs (AMD EPYC), summing to 72 s.", "PBEsol+U DFPT Γ-point phonons, permittivity and Born charges with their ground state (36 atoms, 24 k-points, spin-polarised): 85 min on 16 vCPUs (AMD EPYC).", "Together these used 51 vCPU-hours."]}}